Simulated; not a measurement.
{"formula": "SrB2Se6", "space_group": "Cmce", "property": "relaxed structure and formation energy", "method": {"name": "r²SCAN+rVV10", "program": "dft"}, "notes": ["A learned potential took the relaxation's first steps, and DFT finished it. No distortion of lower symmetry was looked for, except any that an order of spins or orbitals brings, so the crystal may be unstable against one.", "The hull is built from a list of measured and predicted phases of these elements, in the same method. Most of those were relaxed by a learned potential and then loosely by DFT, which in a few left the potential's cell as it was.", "A label such as Se1 counts that element's sites, in the structure's order.", "The gap in r²SCAN+rVV10 is typically 20 to 30% too narrow, by our tests."], "structure": {"cell": {"a": 12.615, "b": 6.89, "c": 10.098}, "sites": [["Sr", "4a", 0, 0, 0], ["B", "8d", 0.3933, 0, 0], ["Se", "8f", 0, 0.0897, 0.3537], ["Se", "16g", 0.1915, 0.2122, 0.5893]], "relaxed_in": "r²SCAN+rVV10", "before_relaxation": {"source": "a guess, made by putting other elements into another crystal's structure, and relaxing or resizing it with learned potentials", "space_group": "Cmce", "cell": {"a": 12.22, "b": 7.028, "c": 10.777}, "sites": [["Sr", "4a", 0, 0, 0], ["B", "8d", 0.3929, 0, 0], ["Se", "8f", 0, 0.0954, 0.3629], ["Se", "16g", 0.1945, 0.2066, 0.5865]]}}, "values": {"formation_energy_eV_per_atom": -0.629, "energy_above_hull_meV_per_atom": 21, "cohesive_energy_eV_per_atom": 4.05, "band_gap_eV": 1.69, "gap_is_direct": false, "least_direct_gap_eV": 1.89, "density_g_per_cm3": 4.41, "volume_Å3_per_atom": 24.38, "magnetic_order": "none", "dimensions_of_bonding": 3, "is_polar": false, "nearest_neighbours_Å": {"B–Se": 2.02, "Sr–Se": 3.19}, "neighbours": {"Sr": "8 Se (2 at 3.19, 4 at 3.25 and 2 at 3.62 Å) [SrSe₈ cube; 6 more Se at 4.25 to 4.32 Å]", "B": "4 Se (2 at 2.02 and 2 at 2.09 Å)", "Se1": "2 B at 2.09 Å (80° apart) and 2 Sr at 3.19 and 3.62 Å", "Se2": "1 B at 2.02 Å, 1 Se at 2.39 Å (B–Se–Se 99°) and 1 Sr at 3.25 Å"}, "shortest_distances_of_other_pairs_Å": {"Sr–B": 3.7}, "lowest_mixture_of_other_formulas": [{"formula": "Sr2B4Se13", "space_group": "P2_1/c", "share_of_atoms": 0.905, "formation_energy_eV_per_atom": -0.618, "structure_is_by_analogy": true}, {"formula": "BSe", "space_group": "C2/m", "share_of_atoms": 0.064, "formation_energy_eV_per_atom": -0.238, "structure_is_from": "our own calculations"}, {"formula": "SrSe", "space_group": "Fm-3m", "share_of_atoms": 0.032, "formation_energy_eV_per_atom": -2.388, "structure_is_from": "the Materials Project"}], "energy_above_that_mixture_meV_per_atom": 21}, "notes_on_the_results": {"notes": ["Through its 8 Se, Sr shares edges with 4 B, and corners with 4 Sr and 4 B. Through its 4 Se, B shares edges with 2 Sr and 1 B, and corners with 2 Sr.", "The crystal's strongest bonds, judged by their lengths, formed layers before its relaxation, and now form a three-dimensional network. A bond that joins them, Sr–Se, has shortened from 3.97 to 3.62 Å.", "The formation energy is relative to fcc Sr (ferromagnetic in r²SCAN+rVV10, unlike the real metal; the moments lower that metal by about 8 meV per Sr atom), α-rhombohedral B and trigonal Se.", "Another structure of this formula, one built by analogy with a form of BaB₂Se₆, in space group Cmc2_1, lies 5 meV per atom below the crystal, which counts as a tie, and has nearly the same volume.", "No moments survive from a start with parallel spins.", "The band gap is indirect, from the zone-boundary point k = (1, 0, 0) to Γ. The least direct gap lies at the zone-boundary point k = (1, 0, 0). Here k is in the reciprocal axes of the conventional cell."], "on_the_method": {"known_error": "On compounds with a large volume per atom in our tests, it missed measured formation enthalpies by 0.06 eV per atom and volumes by 1.7% on average. Its competing phases and elements may have used any of our builds. Put on one zero, their energies agreed within 0.13 meV per atom in nine of ten, but about one magnetic run in fifty ended in another state."}}, "run_times": {"relaxation_and_ground_state": ["The learned potential PET-MAD, first guess at the structure, which DFT may not use (18 atoms): 14 s on 4 vCPUs (AMD EPYC).", "r²SCAN+rVV10 single point (18 atoms, 24 k-points, spin-polarised): 21 s on 4 vCPUs (AMD EPYC).", "r²SCAN+rVV10 relaxation, 2 runs (18 atoms): 11 s (108 k-points, 2 steps) and 17 s (24 k-points, 9 steps) on 16 vCPUs (AMD EPYC).", "r²SCAN+rVV10 single point with band energies (18 atoms, 24 k-points, bands at 44 k-points): 12 s on 16 vCPUs (AMD EPYC).", "r²SCAN+rVV10 single point with band energies (18 atoms, 24 k-points, bands at 8 k-points): 16 s on 4 vCPUs (AMD EPYC).", "Together these used 14 vCPU-minutes."]}}